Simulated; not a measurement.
{"material": "amorphous Al₀.₆Si₀.₄O₁.₀₃N₀.₄₄ on GaN", "family": "amorphous insulators on GaN and silicon carbide", "design": {"channel": "GaN", "host": "Al", "guest": "Si", "share": 0.4, "nitrogen": 0.3}, "what": "one periodic stack of amorphous Al₀.₆Si₀.₄O₁.₀₃N₀.₄₄ and GaN(0001), with two interfaces", "formula": "Al33Ga120H18N147O62Si22", "method": "Quenched from the melt with the learned potential PET-MAD, and partly relaxed in r²SCAN with the channel's inner planes held. The barriers use this stack's line-up, HSE06 edges for the channel, and dielectric-dependent PBE0 edges for the vibrating glass. The channel is two mirrored halves, whose backs are capped with hydrogen and face each other across a gap.", "check_against_measurements": {"summary": "Barriers for holes were compared with 18 photoemission values from three groups, mostly of simple oxides on GaN. A change of insulator within one group's values was 0.63 eV off, against 1.03 eV for predicting no change, but among the metal oxides alone it was hardly better than predicting no change. Barriers for electrons failed the same check (1.6 eV off, no better than no change), and oxynitrides, the interface's own dipole and the other properties are unchecked.", "properties": {"barrier for holes": {"bar": "missed, with an error in a change of 0.63 eV, where 0.5 was allowed and predicting no change gives 1.03", "least_change_taken_as_resolved": "0.65 eV"}}, "failed": {"barrier for electrons": "an error in a change of 1.63 eV, against a bar of 0.50 and 1.60 for predicting no change"}}, "known_limit": "Against 12 measured cases on GaN and SiC, ten of this method's conduction edges were within about 0.8 eV, as often high as low. MgO's was about 3 eV too low, and that of an oxide of Al and Ti 1.5 eV too high. So a change in the barrier for electrons between insulators was no better than predicting none.", "caveats": ["By our own rule, a cell is partly crystallised if its cations' strongest Bragg peak is over half a perfect crystal's. Glassy ones have 0.15 to 0.4 of it, and some lie between.", "The hybrid's gaps of these glasses can miss those of real films by about 2 eV either way. Silica's is 9.9 eV against a measured 8.9 (Afanas'ev and Stesmans, 2000), and MgO's barriers on GaN are 2.3 eV for holes and 0.1 for electrons, against a measured 1.2 and 2.8 (Supardan and colleagues, 2019)."], "against_photoemission": "This very pair wasn't compared. In the check's Al₂O₃ on GaN, the insulator's conduction edge over the channel's valence edge is 0.13 eV above the median of 3 series of measurements (whose values span 0.8 eV), and the barrier for holes is within 0.1 eV of the median of 2 series of measurements (whose values span 0.8 eV). In the check's Al₀.₆₄Ti₀.₃₆O₁.₆₈ on GaN, the insulator's conduction edge over the channel's valence edge is 1.55 eV above one group's measured value, and the barrier for holes is 0.66 eV above one group's measured value. Nitrogen moves the valence edge, and this design may miss by another amount.", "quench_ps": 13.8, "partly_crystallised": false, "strongest_bragg_peak_of_the_cations": 0.22, "barriers_ev": {"electrons": 2.866, "holes": 0.278}, "r2scan_gap_at_one_k_point_ev": 0.705, "largest_force_left_ev_angstrom": 0.107, "structure_from_learned_potential": {"lattice_angstrom": [[9.567, 5.524, 0.0], [-9.567, 5.524, 0.0], [0.0, 0.0, 47.2]], "sites_fractional": [["Ga", 0.0067, 0.4975, 0.5933], ["Ga", 0.1675, 0.8305, 0.5953], ["Ga", 0.0032, 0.9984, 0.5919], ["Ga", 0.1731, 0.334, 0.5932], ["Ga", 0.3377, 0.6607, 0.591], ["Ga", 0.3337, 0.1661, 0.5938], ["Ga", 0.5095, 0.4983, 0.5935], ["Ga", 0.6728, 0.8313, 0.5984], ["Ga", 0.5013, 0.997, 0.5875], ["Ga", 0.6641, 0.3192, 0.5944], ["Ga", 0.8385, 0.6625, 0.5962], ["Ga", 0.8402, 0.1665, 0.5951], ["N", 0.1717, 0.667, 0.5798], ["N", 0.3342, 0.9971, 0.5808], ["N", 0.1692, 0.1662, 0.5791], ["N", 0.3422, 0.4969, 0.5793], ["N", 0.5066, 0.8317, 0.5816], ["N", 0.5064, 0.3304, 0.5808], ["N", 0.6744, 0.6681, 0.582], ["N", 0.8329, 0.9968, 0.5816], ["N", 0.6701, 0.1611, 0.5797], ["N", 0.8325, 0.4903, 0.5827], ["N", 0.0021, 0.8288, 0.581], ["N", 0.0053, 0.3313, 0.5797], ["Ga", 0.1667, 0.6669, 0.539], ["Ga", 0.3315, 0.9995, 0.5387], ["Ga", 0.1668, 0.167, 0.5387], ["Ga", 0.334, 0.4984, 0.5385], ["Ga", 0.5018, 0.832, 0.5388], ["Ga", 0.5008, 0.3331, 0.5392], ["Ga", 0.6683, 0.6677, 0.5402], ["Ga", 0.8324, 0.9993, 0.5399], ["Ga", 0.6691, 0.168, 0.5383], ["Ga", 0.8332, 0.4991, 0.54], ["Ga", 1.0, 0.8322, 0.5395], ["Ga", 0.0008, 0.3329, 0.539], ["N", 0.0, 0.5, 0.5259], ["N", 0.1667, 0.8333, 0.5259], ["N", 0.0, 0.0, 0.5259], ["N", 0.1667, 0.3333, 0.5259], ["N", 0.3333, 0.6667, 0.5259], ["N", 0.3333, 0.1667, 0.5259], ["N", 0.5, 0.5, 0.5259], ["N", 0.6667, 0.8333, 0.5259], ["N", 0.5, 0.0, 0.5259], ["N", 0.6667, 0.3333, 0.5259], ["N", 0.8333, 0.6667, 0.5259], ["N", 0.8333, 0.1667, 0.5259], ["Ga", 0.0, 0.5, 0.4844], ["Ga", 0.1667, 0.8333, 0.4844], ["Ga", 0.0, 0.0, 0.4844], ["Ga", 0.1667, 0.3333, 0.4844], ["Ga", 0.3333, 0.6667, 0.4844], ["Ga", 0.3333, 0.1667, 0.4844], ["Ga", 0.5, 0.5, 0.4844], ["Ga", 0.6667, 0.8333, 0.4844], ["Ga", 0.5, 0.0, 0.4844], ["Ga", 0.6667, 0.3333, 0.4844], ["Ga", 0.8333, 0.6667, 0.4844], ["Ga", 0.8333, 0.1667, 0.4844], ["N", 0.1667, 0.6667, 0.4708], ["N", 0.3333, 1.0, 0.4708], ["N", 0.1667, 0.1667, 0.4708], ["N", 0.3333, 0.5, 0.4708], ["N", 0.5, 0.8333, 0.4708], ["N", 0.5, 0.3333, 0.4708], ["N", 0.6667, 0.6667, 0.4708], ["N", 0.8333, 1.0, 0.4708], ["N", 0.6667, 0.1667, 0.4708], ["N", 0.8333, 0.5, 0.4708], ["N", 0.0, 0.8333, 0.4708], ["N", 1.0, 0.3333, 0.4708], ["Ga", 0.1667, 0.6667, 0.4294], ["Ga", 0.3333, 1.0, 0.4294], ["Ga", 0.1667, 0.1667, 0.4294], ["Ga", 0.3333, 0.5, 0.4294], ["Ga", 0.5, 0.8333, 0.4294], ["Ga", 0.5, 0.3333, 0.4294], ["Ga", 0.6667, 0.6667, 0.4294], ["Ga", 0.8333, 1.0, 0.4294], ["Ga", 0.6667, 0.1667, 0.4294], ["Ga", 0.8333, 0.5, 0.4294], ["Ga", 0.0, 0.8333, 0.4294], ["Ga", 1.0, 0.3333, 0.4294], ["N", 0.0, 0.5, 0.4158], ["N", 0.1667, 0.8333, 0.4158], ["N", 0.0, 0.0, 0.4158], ["N", 0.1667, 0.3333, 0.4158], ["N", 0.3333, 0.6667, 0.4158], ["N", 0.3333, 0.1667, 0.4158], ["N", 0.5, 0.5, 0.4158], ["N", 0.6667, 0.8333, 0.4158], ["N", 0.5, 0.0, 0.4158], ["N", 0.6667, 0.3333, 0.4158], ["N", 0.8333, 0.6667, 0.4158], ["N", 0.8333, 0.1667, 0.4158], ["Ga", 0.0, 0.5, 0.3743], ["Ga", 0.1667, 0.8333, 0.3743], ["Ga", 0.0, 0.0, 0.3743], ["Ga", 0.1667, 0.3333, 0.3743], ["Ga", 0.3333, 0.6667, 0.3743], ["Ga", 0.3333, 0.1667, 0.3743], ["Ga", 0.5, 0.5, 0.3743], ["Ga", 0.6667, 0.8333, 0.3743], ["Ga", 0.5, 0.0, 0.3743], ["Ga", 0.6667, 0.3333, 0.3743], ["Ga", 0.8333, 0.6667, 0.3743], ["Ga", 0.8333, 0.1667, 0.3743], ["N", 0.1667, 0.6667, 0.3608], ["N", 0.3333, 1.0, 0.3608], ["N", 0.1667, 0.1667, 0.3608], ["N", 0.3333, 0.5, 0.3608], ["N", 0.5, 0.8333, 0.3608], ["N", 0.5, 0.3333, 0.3608], ["N", 0.6667, 0.6667, 0.3608], ["N", 0.8333, 1.0, 0.3608], ["N", 0.6667, 0.1667, 0.3608], ["N", 0.8333, 0.5, 0.3608], ["N", 0.0, 0.8333, 0.3608], ["N", 1.0, 0.3333, 0.3608], ["H", 0.3333, 1.0, 0.3392], ["H", 0.1667, 0.1667, 0.3392], ["H", 0.3333, 0.5, 0.3392], ["H", 0.5, 0.8333, 0.3392], ["H", 0.6667, 0.6667, 0.3392], ["H", 0.6667, 0.1667, 0.3392], ["H", 0.8333, 0.5, 0.3392], ["H", 0.0, 0.8333, 0.3392], ["H", 1.0, 0.3333, 0.3392], ["Ga", 0.9988, 0.5003, 0.001], ["Ga", 0.163, 0.8371, 0.0031], ["Ga", 0.9897, 0.0071, 0.9952], ["Ga", 0.1733, 0.3388, 0.993], ["Ga", 0.3318, 0.671, 0.0011], ["Ga", 0.3407, 0.1699, 0.9995], ["Ga", 0.4997, 0.5056, 0.9999], ["Ga", 0.6671, 0.8347, 0.0022], ["Ga", 0.502, 0.0035, 0.002], ["Ga", 0.6653, 0.3411, 0.9999], ["Ga", 0.8378, 0.6698, 0.0007], ["Ga", 0.8287, 0.1717, 0.0001], ["N", 0.1629, 0.6685, 0.0146], ["N", 0.3342, 0.0008, 0.0144], ["N", 0.1672, 0.1685, 0.0093], ["N", 0.3321, 0.5038, 0.0129], ["N", 0.5001, 0.8351, 0.0142], ["N", 0.5007, 0.3402, 0.0141], ["N", 0.6702, 0.6695, 0.0145], ["N", 0.8307, 0.0062, 0.0135], ["N", 0.6632, 0.174, 0.014], ["N", 0.8336, 0.5011, 0.014], ["N", 0.9983, 0.8429, 0.0133], ["N", 0.0031, 0.3337, 0.0117], ["Ga", 0.1661, 0.6665, 0.0556], ["Ga", 0.3338, 0.0008, 0.0556], ["Ga", 0.1661, 0.1672, 0.0528], ["Ga", 0.3326, 0.4994, 0.0543], ["Ga", 0.4998, 0.8329, 0.0556], ["Ga", 0.5004, 0.3344, 0.0551], ["Ga", 0.6668, 0.6663, 0.0553], ["Ga", 0.8342, 0.0011, 0.0549], ["Ga", 0.6667, 0.1681, 0.0553], ["Ga", 0.8333, 0.4999, 0.0553], ["Ga", 0.999, 0.8353, 0.0548], ["Ga", 0.0018, 0.3332, 0.0539], ["N", 0.0, 0.5, 0.0686], ["N", 0.1667, 0.8333, 0.0686], ["N", 0.0, 0.0, 0.0686], ["N", 0.1667, 0.3333, 0.0686], ["N", 0.3333, 0.6667, 0.0686], ["N", 0.3333, 0.1667, 0.0686], ["N", 0.5, 0.5, 0.0686], ["N", 0.6667, 0.8333, 0.0686], ["N", 0.5, 0.0, 0.0686], ["N", 0.6667, 0.3333, 0.0686], ["N", 0.8333, 0.6667, 0.0686], ["N", 0.8333, 0.1667, 0.0686], ["Ga", 0.0, 0.5, 0.11], ["Ga", 0.1667, 0.8333, 0.11], ["Ga", 0.0, 0.0, 0.11], ["Ga", 0.1667, 0.3333, 0.11], ["Ga", 0.3333, 0.6667, 0.11], ["Ga", 0.3333, 0.1667, 0.11], ["Ga", 0.5, 0.5, 0.11], ["Ga", 0.6667, 0.8333, 0.11], ["Ga", 0.5, 0.0, 0.11], ["Ga", 0.6667, 0.3333, 0.11], ["Ga", 0.8333, 0.6667, 0.11], ["Ga", 0.8333, 0.1667, 0.11], ["N", 0.1667, 0.6667, 0.1236], ["N", 0.3333, 1.0, 0.1236], ["N", 0.1667, 0.1667, 0.1236], ["N", 0.3333, 0.5, 0.1236], ["N", 0.5, 0.8333, 0.1236], ["N", 0.5, 0.3333, 0.1236], ["N", 0.6667, 0.6667, 0.1236], ["N", 0.8333, 1.0, 0.1236], ["N", 0.6667, 0.1667, 0.1236], ["N", 0.8333, 0.5, 0.1236], ["N", 0.0, 0.8333, 0.1236], ["N", 1.0, 0.3333, 0.1236], ["Ga", 0.1667, 0.6667, 0.1651], ["Ga", 0.3333, 1.0, 0.1651], ["Ga", 0.1667, 0.1667, 0.1651], ["Ga", 0.3333, 0.5, 0.1651], ["Ga", 0.5, 0.8333, 0.1651], ["Ga", 0.5, 0.3333, 0.1651], ["Ga", 0.6667, 0.6667, 0.1651], ["Ga", 0.8333, 1.0, 0.1651], ["Ga", 0.6667, 0.1667, 0.1651], ["Ga", 0.8333, 0.5, 0.1651], ["Ga", 0.0, 0.8333, 0.1651], ["Ga", 1.0, 0.3333, 0.1651], ["N", 0.0, 0.5, 0.1786], ["N", 0.1667, 0.8333, 0.1786], ["N", 0.0, 0.0, 0.1786], ["N", 0.1667, 0.3333, 0.1786], ["N", 0.3333, 0.6667, 0.1786], ["N", 0.3333, 0.1667, 0.1786], ["N", 0.5, 0.5, 0.1786], ["N", 0.6667, 0.8333, 0.1786], ["N", 0.5, 0.0, 0.1786], ["N", 0.6667, 0.3333, 0.1786], ["N", 0.8333, 0.6667, 0.1786], ["N", 0.8333, 0.1667, 0.1786], ["Ga", 0.0, 0.5, 0.2201], ["Ga", 0.1667, 0.8333, 0.2201], ["Ga", 0.0, 0.0, 0.2201], ["Ga", 0.1667, 0.3333, 0.2201], ["Ga", 0.3333, 0.6667, 0.2201], ["Ga", 0.3333, 0.1667, 0.2201], ["Ga", 0.5, 0.5, 0.2201], ["Ga", 0.6667, 0.8333, 0.2201], ["Ga", 0.5, 0.0, 0.2201], ["Ga", 0.6667, 0.3333, 0.2201], ["Ga", 0.8333, 0.6667, 0.2201], ["Ga", 0.8333, 0.1667, 0.2201], ["N", 0.1667, 0.6667, 0.2337], ["N", 0.3333, 1.0, 0.2337], ["N", 0.1667, 0.1667, 0.2337], ["N", 0.3333, 0.5, 0.2337], ["N", 0.5, 0.8333, 0.2337], ["N", 0.5, 0.3333, 0.2337], ["N", 0.6667, 0.6667, 0.2337], ["N", 0.8333, 1.0, 0.2337], ["N", 0.6667, 0.1667, 0.2337], ["N", 0.8333, 0.5, 0.2337], ["N", 0.0, 0.8333, 0.2337], ["N", 1.0, 0.3333, 0.2337], ["H", 0.3333, 1.0, 0.2553], ["H", 0.1667, 0.1667, 0.2553], ["H", 0.3333, 0.5, 0.2553], ["H", 0.5, 0.8333, 0.2553], ["H", 0.6667, 0.6667, 0.2553], ["H", 0.6667, 0.1667, 0.2553], ["H", 0.8333, 0.5, 0.2553], ["H", 0.0, 0.8333, 0.2553], ["H", 1.0, 0.3333, 0.2553], ["Al", 0.166, 0.5261, 0.9477], ["N", 0.8202, 0.7795, 0.8592], ["O", 0.667, 0.8105, 0.9626], ["O", 0.5018, 0.4984, 0.6328], ["Si", 0.873, 0.5254, 0.8133], ["Al", 0.2768, 0.3334, 0.7973], ["O", 0.4985, 0.9698, 0.9615], ["N", 0.6674, 0.7471, 0.8106], ["Al", 0.2458, 0.0575, 0.7802], ["O", 0.2466, 0.0406, 0.8738], ["Al", 0.6289, 0.7513, 0.8495], ["O", 0.9988, 0.0261, 0.8293], ["Al", 0.6808, 0.6597, 0.9507], ["O", 0.221, 0.544, 0.8577], ["O", 0.4365, 0.7012, 0.7782], ["O", 0.2963, 0.0461, 0.8144], ["O", 0.0015, 0.0405, 0.8828], ["O", 0.237, 0.4369, 0.776], ["O", 0.0951, 0.1298, 0.6783], ["N", 0.6958, 0.9867, 0.9195], ["Al", 0.1939, 0.8604, 0.6752], ["Si", 0.5346, 0.2698, 0.9411], ["Al", 0.7254, 0.5881, 0.7252], ["Al", 0.3223, 0.8561, 0.9497], ["Si", 0.9076, 0.4091, 0.6933], ["O", 0.1694, 0.8367, 0.7141], ["O", 0.6751, 0.8201, 0.6372], ["N", 0.5039, 0.7611, 0.8736], ["O", 0.2885, 0.2978, 0.8335], ["O", 0.1477, 0.1557, 0.7851], ["O", 0.5261, 0.5231, 0.9618], ["O", 0.6888, 0.3796, 0.9579], ["N", 0.9147, 0.6838, 0.7996], ["N", 0.4118, 0.1734, 0.7583], ["O", 0.848, 0.646, 0.6342], ["Si", 0.0207, 0.8441, 0.717], ["O", 0.6609, 0.4223, 0.7486], ["O", 0.4866, 0.2537, 0.8479], ["Al", 0.8652, 0.7293, 0.8945], ["O", 0.4224, 0.1757, 0.9651], ["Si", 0.5129, 0.3402, 0.7663], ["O", 0.8501, 0.4157, 0.789], ["N", 0.2975, 0.7621, 0.6759], ["N", 0.976, 0.5351, 0.8416], ["N", 0.861, 0.1086, 0.793], ["O", 0.0241, 0.3703, 0.6831], ["Al", 0.7924, 0.6976, 0.8224], ["N", 0.3729, 0.0269, 0.6731], ["N", 0.8972, 0.7187, 0.7384], ["Si", 0.787, 0.0805, 0.7593], ["O", 0.1858, 0.7625, 0.8678], ["Al", 0.619, 0.941, 0.8829], ["O", 0.5729, 0.5978, 0.7292], ["O", 0.3418, 0.5936, 0.7266], ["N", 0.205, 0.3856, 0.954], ["O", 0.059, 0.5078, 0.6311], ["O", 0.1938, 0.6454, 0.7599], ["Si", 0.8937, 0.9639, 0.8567], ["O", 0.4717, 0.3417, 0.9212], ["O", 0.0456, 0.9952, 0.7236], ["Si", 0.7089, 0.1755, 0.6536], ["N", 0.7271, 0.586, 0.6859], ["Al", 0.5237, 0.4204, 0.8308], ["N", 0.901, 0.5768, 0.904], ["N", 0.7519, 0.9851, 0.8536], ["O", 0.1678, 0.8575, 0.963], ["Si", 0.6752, 0.8859, 0.6686], ["O", 0.9204, 0.9096, 0.7791], ["Si", 0.6463, 0.0768, 0.9417], ["Al", 0.1379, 0.4433, 0.8899], ["Al", 0.5641, 0.4838, 0.6681], ["O", 0.2973, 0.8636, 0.9138], ["O", 0.422, 0.5155, 0.6806], ["Al", 0.2165, 0.8034, 0.7481], ["O", 0.5156, 0.5497, 0.8518], ["N", 0.8476, 0.2117, 0.6332], ["O", 0.2498, 0.7251, 0.8176], ["Al", 0.3279, 0.9319, 0.8795], ["Si", 0.1536, 0.6374, 0.8436], ["N", 0.1386, 0.8841, 0.767], ["Al", 0.3931, 0.5748, 0.872], ["Si", 0.9661, 0.7919, 0.7718], ["N", 0.1826, 0.3429, 0.6343], ["O", 0.7755, 0.1556, 0.9629], ["O", 0.7081, 0.3141, 0.8757], ["O", 0.1719, 0.8017, 0.6336], ["Si", 0.295, 0.5805, 0.7596], ["O", 0.5908, 0.2066, 0.6349], ["N", 0.3239, 0.1722, 0.6324], ["O", 0.9986, 0.5047, 0.9605], ["Si", 0.6078, 0.8107, 0.7865], ["Al", 0.3047, 0.3361, 0.9274], ["Al", 0.0072, 0.8469, 0.9485], ["O", 0.954, 0.5582, 0.6764], ["N", 0.6045, 0.9966, 0.6622], ["Al", 0.7266, 0.065, 0.8212], ["Al", 0.9671, 0.0819, 0.7083], ["Al", 0.0219, 0.3434, 0.6469], ["O", 0.2027, 0.1544, 0.9197], ["O", 0.9654, 0.3434, 0.8857], ["Al", 0.3818, 0.8202, 0.7949], ["N", 0.852, 0.6705, 0.9598], ["O", 0.6613, 0.176, 0.8272], ["Al", 0.8593, 0.5201, 0.9435], ["Al", 0.175, 0.1799, 0.6455], ["O", 0.5874, 0.1686, 0.9258], ["O", 0.8925, 0.4293, 0.726], ["O", 0.7183, 0.5047, 0.828], ["O", 0.3388, 0.6406, 0.6302], ["Si", 0.5975, 0.1989, 0.8556], ["N", 0.0017, 0.8202, 0.6783], ["Si", 0.8766, 0.6478, 0.6679], ["N", 0.6916, 0.1631, 0.7553], ["O", 0.5627, 0.9169, 0.805], ["Al", 0.8827, 0.4362, 0.8767], ["O", 0.2932, 0.4356, 0.8969], ["O", 0.3929, 0.9077, 0.7618], ["N", 0.8304, 0.9655, 0.6829], ["O", 0.5015, 0.3113, 0.6755], ["O", 0.9051, 0.1391, 0.7352], ["N", 0.9425, 0.9712, 0.955], ["O", 0.7532, 0.7674, 0.9182], ["Al", 0.7898, 0.3563, 0.7555], ["Al", 0.5098, 0.0845, 0.7571], ["N", 0.0468, 0.8538, 0.9094], ["Si", 0.4422, 0.18, 0.6551], ["O", 0.5548, 0.775, 0.6909], ["Al", 0.1063, 0.7133, 0.9036], ["Al", 0.2998, 0.1486, 0.8418], ["Al", 0.9641, 0.9551, 0.664], ["Si", 0.1257, 0.0277, 0.8988], ["Si", 0.9798, 0.0546, 0.796], ["Si", 0.4773, 0.6271, 0.7081], ["Si", 0.784, 0.9161, 0.9381], ["Al", 0.2022, 0.6648, 0.645], ["O", 0.5103, 0.0353, 0.8712], ["O", 0.1581, 0.5829, 0.913], ["O", 0.0267, 0.0209, 0.6301], ["N", 0.4689, 0.4048, 0.7925], ["O", 0.6809, 0.9044, 0.7582], ["O", 0.7573, 0.2819, 0.6802], ["Al", 0.3503, 0.5002, 0.6455], ["O", 0.2967, 0.6923, 0.9624], ["Si", 0.4366, 0.9186, 0.6727]]}, "structure_after_r2scan": {"lattice_angstrom": [[9.567, 5.524, 0.0], [-9.567, 5.524, 0.0], [0.0, 0.0, 47.2]], "sites_fractional": [["Ga", 0.0041, 0.4952, 0.5938], ["Ga", 0.165, 0.8277, 0.5957], ["Ga", 0.0003, 0.9959, 0.5925], ["Ga", 0.1702, 0.3317, 0.5938], ["Ga", 0.3354, 0.6591, 0.5918], ["Ga", 0.3308, 0.1638, 0.5946], ["Ga", 0.507, 0.4964, 0.5943], ["Ga", 0.6702, 0.8291, 0.5985], ["Ga", 0.4996, 0.9962, 0.5886], ["Ga", 0.6624, 0.3185, 0.5946], ["Ga", 0.8357, 0.6603, 0.5968], ["Ga", 0.8368, 0.1644, 0.5954], ["N", 0.1696, 0.6645, 0.5801], ["N", 0.3318, 0.9951, 0.5811], ["N", 0.1666, 0.164, 0.5795], ["N", 0.3399, 0.4952, 0.5797], ["N", 0.504, 0.8302, 0.5819], ["N", 0.5038, 0.3286, 0.5811], ["N", 0.6718, 0.6658, 0.5822], ["N", 0.8307, 0.9948, 0.5816], ["N", 0.6678, 0.1602, 0.5798], ["N", 0.8311, 0.4894, 0.5827], ["N", 0.9997, 0.8266, 0.5813], ["N", 0.0028, 0.3293, 0.5799], ["Ga", 0.1666, 0.6667, 0.5393], ["Ga", 0.3314, 0.9993, 0.5392], ["Ga", 0.1665, 0.167, 0.539], ["Ga", 0.3338, 0.4982, 0.5389], ["Ga", 0.5016, 0.8319, 0.5392], ["Ga", 0.5006, 0.3331, 0.5396], ["Ga", 0.668, 0.6673, 0.5405], ["Ga", 0.8324, 0.9993, 0.5402], ["Ga", 0.6686, 0.1676, 0.5385], ["Ga", 0.8331, 0.499, 0.5402], ["Ga", 0.9997, 0.832, 0.5399], ["Ga", 0.0007, 0.3328, 0.5393], ["N", 0.0, 0.5, 0.5259], ["N", 0.1667, 0.8333, 0.5259], ["N", 0.0, 0.0, 0.5259], ["N", 0.1667, 0.3333, 0.5259], ["N", 0.3333, 0.6667, 0.5259], ["N", 0.3333, 0.1667, 0.5259], ["N", 0.5, 0.5, 0.5259], ["N", 0.6667, 0.8333, 0.5259], ["N", 0.5, 0.0, 0.5259], ["N", 0.6667, 0.3333, 0.5259], ["N", 0.8333, 0.6667, 0.5259], ["N", 0.8333, 0.1667, 0.5259], ["Ga", 0.0, 0.5, 0.4844], ["Ga", 0.1667, 0.8333, 0.4844], ["Ga", 0.0, 0.0, 0.4844], ["Ga", 0.1667, 0.3333, 0.4844], ["Ga", 0.3333, 0.6667, 0.4844], ["Ga", 0.3333, 0.1667, 0.4844], ["Ga", 0.5, 0.5, 0.4844], ["Ga", 0.6667, 0.8333, 0.4844], ["Ga", 0.5, 0.0, 0.4844], ["Ga", 0.6667, 0.3333, 0.4844], ["Ga", 0.8333, 0.6667, 0.4844], ["Ga", 0.8333, 0.1667, 0.4844], ["N", 0.1667, 0.6667, 0.4708], ["N", 0.3333, 1.0, 0.4708], ["N", 0.1667, 0.1667, 0.4708], ["N", 0.3333, 0.5, 0.4708], ["N", 0.5, 0.8333, 0.4708], ["N", 0.5, 0.3333, 0.4708], ["N", 0.6667, 0.6667, 0.4708], ["N", 0.8333, 1.0, 0.4708], ["N", 0.6667, 0.1667, 0.4708], ["N", 0.8333, 0.5, 0.4708], ["N", 0.0, 0.8333, 0.4708], ["N", 1.0, 0.3333, 0.4708], ["Ga", 0.1667, 0.6667, 0.4294], ["Ga", 0.3333, 1.0, 0.4294], ["Ga", 0.1667, 0.1667, 0.4294], ["Ga", 0.3333, 0.5, 0.4294], ["Ga", 0.5, 0.8333, 0.4294], ["Ga", 0.5, 0.3333, 0.4294], ["Ga", 0.6667, 0.6667, 0.4294], ["Ga", 0.8333, 1.0, 0.4294], ["Ga", 0.6667, 0.1667, 0.4294], ["Ga", 0.8333, 0.5, 0.4294], ["Ga", 0.0, 0.8333, 0.4294], ["Ga", 1.0, 0.3333, 0.4294], ["N", 0.0, 0.5, 0.4158], ["N", 0.1667, 0.8333, 0.4158], ["N", 0.0, 0.0, 0.4158], ["N", 0.1667, 0.3333, 0.4158], ["N", 0.3333, 0.6667, 0.4158], ["N", 0.3333, 0.1667, 0.4158], ["N", 0.5, 0.5, 0.4158], ["N", 0.6667, 0.8333, 0.4158], ["N", 0.5, 0.0, 0.4158], ["N", 0.6667, 0.3333, 0.4158], ["N", 0.8333, 0.6667, 0.4158], ["N", 0.8333, 0.1667, 0.4158], ["Ga", 0.0, 0.5, 0.3743], ["Ga", 0.1667, 0.8333, 0.3743], ["Ga", 0.0, 0.0, 0.3743], ["Ga", 0.1667, 0.3333, 0.3743], ["Ga", 0.3333, 0.6667, 0.3743], ["Ga", 0.3333, 0.1667, 0.3743], ["Ga", 0.5, 0.5, 0.3743], ["Ga", 0.6667, 0.8333, 0.3743], ["Ga", 0.5, 0.0, 0.3743], ["Ga", 0.6667, 0.3333, 0.3743], ["Ga", 0.8333, 0.6667, 0.3743], ["Ga", 0.8333, 0.1667, 0.3743], ["N", 0.1667, 0.6667, 0.3608], ["N", 0.3333, 1.0, 0.3608], ["N", 0.1667, 0.1667, 0.3608], ["N", 0.3333, 0.5, 0.3608], ["N", 0.5, 0.8333, 0.3608], ["N", 0.5, 0.3333, 0.3608], ["N", 0.6667, 0.6667, 0.3608], ["N", 0.8333, 1.0, 0.3608], ["N", 0.6667, 0.1667, 0.3608], ["N", 0.8333, 0.5, 0.3608], ["N", 0.0, 0.8333, 0.3608], ["N", 1.0, 0.3333, 0.3608], ["H", 0.3333, 1.0, 0.3392], ["H", 0.1667, 0.1667, 0.3392], ["H", 0.3333, 0.5, 0.3392], ["H", 0.5, 0.8333, 0.3392], ["H", 0.6667, 0.6667, 0.3392], ["H", 0.6667, 0.1667, 0.3392], ["H", 0.8333, 0.5, 0.3392], ["H", 0.0, 0.8333, 0.3392], ["H", 1.0, 0.3333, 0.3392], ["Ga", 0.9969, 0.5016, 0.001], ["Ga", 0.1617, 0.8381, 0.003], ["Ga", 0.9883, 0.0084, 0.9954], ["Ga", 0.1722, 0.3407, 0.993], ["Ga", 0.3306, 0.6722, 0.001], ["Ga", 0.3396, 0.1715, 0.9998], ["Ga", 0.4991, 0.5076, 0.0002], ["Ga", 0.6662, 0.8366, 0.0024], ["Ga", 0.5005, 0.0049, 0.0018], ["Ga", 0.6634, 0.3421, 0.9997], ["Ga", 0.8365, 0.6711, 0.0008], ["Ga", 0.8267, 0.173, 0.0003], ["N", 0.1617, 0.6696, 0.0147], ["N", 0.333, 0.0018, 0.0144], ["N", 0.1664, 0.1701, 0.0095], ["N", 0.3312, 0.5056, 0.0131], ["N", 0.4988, 0.8365, 0.0142], ["N", 0.4999, 0.3418, 0.0143], ["N", 0.6698, 0.6719, 0.0147], ["N", 0.8295, 0.008, 0.0138], ["N", 0.661, 0.175, 0.0141], ["N", 0.8319, 0.5019, 0.0141], ["N", 0.9975, 0.8441, 0.0135], ["N", 0.0013, 0.3349, 0.0118], ["Ga", 0.1659, 0.6666, 0.0555], ["Ga", 0.3336, 0.0007, 0.0555], ["Ga", 0.166, 0.1674, 0.0527], ["Ga", 0.3324, 0.4997, 0.0542], ["Ga", 0.4996, 0.8331, 0.0554], ["Ga", 0.5004, 0.3347, 0.0551], ["Ga", 0.6668, 0.6665, 0.0553], ["Ga", 0.8341, 0.0013, 0.0548], ["Ga", 0.6663, 0.1682, 0.0552], ["Ga", 0.833, 0.5, 0.0552], ["Ga", 0.9989, 0.8354, 0.0547], ["Ga", 0.0016, 0.3333, 0.0538], ["N", 0.0, 0.5, 0.0686], ["N", 0.1667, 0.8333, 0.0686], ["N", 0.0, 0.0, 0.0686], ["N", 0.1667, 0.3333, 0.0686], ["N", 0.3333, 0.6667, 0.0686], ["N", 0.3333, 0.1667, 0.0686], ["N", 0.5, 0.5, 0.0686], ["N", 0.6667, 0.8333, 0.0686], ["N", 0.5, 0.0, 0.0686], ["N", 0.6667, 0.3333, 0.0686], ["N", 0.8333, 0.6667, 0.0686], ["N", 0.8333, 0.1667, 0.0686], ["Ga", 0.0, 0.5, 0.11], ["Ga", 0.1667, 0.8333, 0.11], ["Ga", 0.0, 0.0, 0.11], ["Ga", 0.1667, 0.3333, 0.11], ["Ga", 0.3333, 0.6667, 0.11], ["Ga", 0.3333, 0.1667, 0.11], ["Ga", 0.5, 0.5, 0.11], ["Ga", 0.6667, 0.8333, 0.11], ["Ga", 0.5, 0.0, 0.11], ["Ga", 0.6667, 0.3333, 0.11], ["Ga", 0.8333, 0.6667, 0.11], ["Ga", 0.8333, 0.1667, 0.11], ["N", 0.1667, 0.6667, 0.1236], ["N", 0.3333, 1.0, 0.1236], ["N", 0.1667, 0.1667, 0.1236], ["N", 0.3333, 0.5, 0.1236], ["N", 0.5, 0.8333, 0.1236], ["N", 0.5, 0.3333, 0.1236], ["N", 0.6667, 0.6667, 0.1236], ["N", 0.8333, 1.0, 0.1236], ["N", 0.6667, 0.1667, 0.1236], ["N", 0.8333, 0.5, 0.1236], ["N", 0.0, 0.8333, 0.1236], ["N", 1.0, 0.3333, 0.1236], ["Ga", 0.1667, 0.6667, 0.1651], ["Ga", 0.3333, 1.0, 0.1651], ["Ga", 0.1667, 0.1667, 0.1651], ["Ga", 0.3333, 0.5, 0.1651], ["Ga", 0.5, 0.8333, 0.1651], ["Ga", 0.5, 0.3333, 0.1651], ["Ga", 0.6667, 0.6667, 0.1651], ["Ga", 0.8333, 1.0, 0.1651], ["Ga", 0.6667, 0.1667, 0.1651], ["Ga", 0.8333, 0.5, 0.1651], ["Ga", 0.0, 0.8333, 0.1651], ["Ga", 1.0, 0.3333, 0.1651], ["N", 0.0, 0.5, 0.1786], ["N", 0.1667, 0.8333, 0.1786], ["N", 0.0, 0.0, 0.1786], ["N", 0.1667, 0.3333, 0.1786], ["N", 0.3333, 0.6667, 0.1786], ["N", 0.3333, 0.1667, 0.1786], ["N", 0.5, 0.5, 0.1786], ["N", 0.6667, 0.8333, 0.1786], ["N", 0.5, 0.0, 0.1786], ["N", 0.6667, 0.3333, 0.1786], ["N", 0.8333, 0.6667, 0.1786], ["N", 0.8333, 0.1667, 0.1786], ["Ga", 0.0, 0.5, 0.2201], ["Ga", 0.1667, 0.8333, 0.2201], ["Ga", 0.0, 0.0, 0.2201], ["Ga", 0.1667, 0.3333, 0.2201], ["Ga", 0.3333, 0.6667, 0.2201], ["Ga", 0.3333, 0.1667, 0.2201], ["Ga", 0.5, 0.5, 0.2201], ["Ga", 0.6667, 0.8333, 0.2201], ["Ga", 0.5, 0.0, 0.2201], ["Ga", 0.6667, 0.3333, 0.2201], ["Ga", 0.8333, 0.6667, 0.2201], ["Ga", 0.8333, 0.1667, 0.2201], ["N", 0.1667, 0.6667, 0.2337], ["N", 0.3333, 1.0, 0.2337], ["N", 0.1667, 0.1667, 0.2337], ["N", 0.3333, 0.5, 0.2337], ["N", 0.5, 0.8333, 0.2337], ["N", 0.5, 0.3333, 0.2337], ["N", 0.6667, 0.6667, 0.2337], ["N", 0.8333, 1.0, 0.2337], ["N", 0.6667, 0.1667, 0.2337], ["N", 0.8333, 0.5, 0.2337], ["N", 0.0, 0.8333, 0.2337], ["N", 1.0, 0.3333, 0.2337], ["H", 0.3333, 1.0, 0.2553], ["H", 0.1667, 0.1667, 0.2553], ["H", 0.3333, 0.5, 0.2553], ["H", 0.5, 0.8333, 0.2553], ["H", 0.6667, 0.6667, 0.2553], ["H", 0.6667, 0.1667, 0.2553], ["H", 0.8333, 0.5, 0.2553], ["H", 0.0, 0.8333, 0.2553], ["H", 1.0, 0.3333, 0.2553], ["Al", 0.1628, 0.5278, 0.9476], ["N", 0.8134, 0.7806, 0.8595], ["O", 0.6663, 0.8143, 0.963], ["O", 0.4955, 0.4936, 0.6334], ["Si", 0.8653, 0.5265, 0.8137], ["Al", 0.2677, 0.3325, 0.7979], ["O", 0.4952, 0.9706, 0.9616], ["N", 0.6602, 0.7485, 0.8111], ["Al", 0.2382, 0.0574, 0.7803], ["O", 0.24, 0.0423, 0.8735], ["Al", 0.6213, 0.754, 0.8499], ["O", 0.9914, 0.0269, 0.8295], ["Al", 0.6792, 0.6632, 0.9507], ["O", 0.2132, 0.5466, 0.8579], ["O", 0.428, 0.7012, 0.7787], ["O", 0.2896, 0.046, 0.8144], ["O", 0.9926, 0.0399, 0.8832], ["O", 0.2282, 0.4368, 0.7767], ["O", 0.0862, 0.128, 0.6785], ["N", 0.6931, 0.9889, 0.9198], ["Al", 0.1847, 0.8544, 0.6759], ["Si", 0.5308, 0.2714, 0.9412], ["Al", 0.7175, 0.5842, 0.726], ["Al", 0.319, 0.8572, 0.9492], ["Si", 0.8986, 0.4037, 0.6936], ["O", 0.1606, 0.8314, 0.7144], ["O", 0.6684, 0.8155, 0.6371], ["N", 0.4973, 0.7619, 0.8748], ["O", 0.2773, 0.2968, 0.834], ["O", 0.1398, 0.1548, 0.7853], ["O", 0.5265, 0.5272, 0.9624], ["O", 0.6857, 0.3812, 0.9582], ["N", 0.9102, 0.6865, 0.8005], ["N", 0.4032, 0.1732, 0.7583], ["O", 0.8379, 0.6389, 0.6346], ["Si", 0.0131, 0.8405, 0.718], ["O", 0.6534, 0.4209, 0.7493], ["O", 0.4798, 0.2559, 0.8479], ["Al", 0.8612, 0.7318, 0.8942], ["O", 0.4203, 0.1776, 0.9655], ["Si", 0.5038, 0.3399, 0.7665], ["O", 0.8414, 0.4164, 0.7894], ["N", 0.2884, 0.7557, 0.6766], ["N", 0.9679, 0.5354, 0.8421], ["N", 0.8524, 0.1071, 0.7932], ["O", 0.0153, 0.3648, 0.6835], ["Al", 0.7853, 0.6991, 0.8227], ["N", 0.365, 0.0199, 0.6735], ["N", 0.8885, 0.7155, 0.7391], ["Si", 0.7781, 0.0795, 0.7596], ["O", 0.1793, 0.7642, 0.8678], ["Al", 0.6131, 0.9423, 0.8832], ["O", 0.5644, 0.5933, 0.7297], ["O", 0.3344, 0.5906, 0.727], ["N", 0.2023, 0.3878, 0.9543], ["O", 0.0523, 0.5022, 0.6315], ["O", 0.1865, 0.6452, 0.7602], ["Si", 0.8862, 0.9639, 0.8567], ["O", 0.4665, 0.3437, 0.9219], ["O", 0.0371, 0.9921, 0.7234], ["Si", 0.701, 0.1688, 0.6539], ["N", 0.719, 0.5804, 0.6866], ["Al", 0.518, 0.4234, 0.831], ["N", 0.8969, 0.5805, 0.9044], ["N", 0.7445, 0.9851, 0.854], ["O", 0.1652, 0.8592, 0.9631], ["Si", 0.6677, 0.8802, 0.6686], ["O", 0.9125, 0.909, 0.7794], ["Si", 0.6431, 0.0782, 0.9418], ["Al", 0.1301, 0.4454, 0.8897], ["Al", 0.5563, 0.4769, 0.669], ["O", 0.2932, 0.8669, 0.9136], ["O", 0.4131, 0.5081, 0.6813], ["Al", 0.2088, 0.8028, 0.7485], ["O", 0.5075, 0.5508, 0.852], ["N", 0.8405, 0.2073, 0.6334], ["O", 0.2416, 0.7267, 0.8176], ["Al", 0.3216, 0.9336, 0.879], ["Si", 0.1451, 0.639, 0.8435], ["N", 0.1299, 0.8845, 0.7667], ["Al", 0.3855, 0.5765, 0.8717], ["Si", 0.9583, 0.7915, 0.7723], ["N", 0.1765, 0.3387, 0.6348], ["O", 0.7713, 0.1569, 0.9634], ["O", 0.6996, 0.3181, 0.8765], ["O", 0.1654, 0.7955, 0.6338], ["Si", 0.2872, 0.5799, 0.7601], ["O", 0.5821, 0.1986, 0.6355], ["N", 0.3169, 0.1676, 0.633], ["O", 0.9952, 0.5062, 0.9608], ["Si", 0.5998, 0.8112, 0.7871], ["Al", 0.2975, 0.3366, 0.9267], ["Al", 0.0045, 0.8493, 0.9482], ["O", 0.9449, 0.5525, 0.6766], ["N", 0.5967, 0.9905, 0.6625], ["Al", 0.7189, 0.0651, 0.8214], ["Al", 0.9578, 0.0785, 0.7087], ["Al", 0.0144, 0.3377, 0.6474], ["O", 0.1969, 0.155, 0.9196], ["O", 0.9567, 0.3462, 0.8874], ["Al", 0.3743, 0.8216, 0.795], ["N", 0.8502, 0.6726, 0.9602], ["O", 0.6591, 0.1798, 0.8282], ["Al", 0.8565, 0.5222, 0.9433], ["Al", 0.1679, 0.1752, 0.6461], ["O", 0.5834, 0.1699, 0.9262], ["O", 0.8844, 0.4246, 0.7263], ["O", 0.7111, 0.5065, 0.8285], ["O", 0.3323, 0.6359, 0.6309], ["Si", 0.5916, 0.2026, 0.856], ["N", 0.9934, 0.8149, 0.6786], ["Si", 0.8679, 0.6428, 0.6685], ["N", 0.6827, 0.1621, 0.7557], ["O", 0.5542, 0.9174, 0.8056], ["Al", 0.8751, 0.4383, 0.8769], ["O", 0.285, 0.4375, 0.897], ["O", 0.3852, 0.9087, 0.762], ["N", 0.8218, 0.9607, 0.6833], ["O", 0.493, 0.3042, 0.6763], ["O", 0.8964, 0.137, 0.7354], ["N", 0.9397, 0.9725, 0.9557], ["O", 0.7523, 0.7712, 0.9188], ["Al", 0.782, 0.3546, 0.756], ["Al", 0.5012, 0.0846, 0.7563], ["N", 0.0428, 0.8563, 0.9094], ["Si", 0.4343, 0.1733, 0.6558], ["O", 0.5457, 0.7682, 0.6906], ["Al", 0.1019, 0.7155, 0.9035], ["Al", 0.2934, 0.1503, 0.8414], ["Al", 0.9567, 0.9513, 0.6648], ["Si", 0.1199, 0.0292, 0.8982], ["Si", 0.9719, 0.0543, 0.7961], ["Si", 0.4689, 0.6219, 0.7086], ["Si", 0.7821, 0.9195, 0.9382], ["Al", 0.1942, 0.6588, 0.6457], ["O", 0.5041, 0.0392, 0.8717], ["O", 0.1535, 0.5857, 0.9132], ["O", 0.0199, 0.0167, 0.6307], ["N", 0.4601, 0.4035, 0.7929], ["O", 0.6711, 0.9036, 0.7585], ["O", 0.7486, 0.2749, 0.6806], ["Al", 0.3442, 0.4956, 0.6462], ["O", 0.293, 0.6941, 0.9627], ["Si", 0.4276, 0.911, 0.6724]]}, "definitions": "The barrier for holes is the channel's valence edge less the insulator's, and that for electrons is the insulator's conduction edge less the channel's. By our own rule, the glass's valence edge passes over one filled level for every 20 anions, which in oxides usually puts it 0.2 to 0.7 eV under the highest, and with nitrogen can put it further. Its conduction edge passes over up to as many empty levels that are spread over fewer than ten atoms.", "run_times": ["r²SCAN and HSE06 on the channel's crystal (4 atoms): 11 s on 16 vCPUs (Intel Xeon).", "melt, quench and vibrations of the glass with PET-MAD, 6 runs (124 atoms): 3,126 to 3,215 s each on 4 vCPUs (AMD EPYC).", "r²SCAN relaxation of the glass in the DFT code, 6 runs (124 atoms): 217 to 723 s each on 16 vCPUs (AMD EPYC).", "levels of the glass in the DFT code, once with HSE06 and twice with dielectric-dependent PBE0, 6 runs (124 atoms): 172 to 326 s each on 16 vCPUs (AMD EPYC, Intel Xeon).", "melt and quench of the insulator on the channel with PET-MAD, 10 runs (312 atoms): 786 to 1,884 s each on 16 vCPUs (AMD EPYC, Intel Xeon).", "r²SCAN relaxation of the stack in the DFT code, 10 runs (402 atoms): 315 to 1,106 s each on 16 vCPUs (AMD EPYC, Intel Xeon)."]}